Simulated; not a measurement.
{"formula": "NbFe6Ge6", "space_group": "P6/mmm", "property": "relaxed structure and formation energy", "method": {"name": "r²SCAN", "program": "dft", "known_error": "On magnetic metals in our tests, it missed measured formation enthalpies by 0.08 eV per atom and volumes by 2% on average. Its competing phases and elements may have used one too. Put on one zero, their energies agreed within 0.13 meV per atom in nine of ten, but about one magnetic run in fifty ended in another state."}, "notes": ["A learned potential took the relaxation's first steps, and DFT finished it. No distortion of lower symmetry was looked for, except any that an order of spins or orbitals brings, so the crystal may be unstable against one.", "The hull is built from a list of measured and predicted phases of these elements, in the same method. Most of those were relaxed by a learned potential and then loosely by DFT, which in a few left the potential's cell as it was.", "In our tests the cohesive energies of 22 transition metals missed by 0.4 eV per atom on average, and a compound carries its elements' errors in proportion.", "The states at the Fermi level are averaged over about 0.1 eV.", "A label such as Ge1 counts that element's sites, in the structure's order.", "The formation energy is relative to bcc Nb, ferromagnetic bcc Fe and diamond Ge.", "Our list of phases has no other structure of this formula, so none was compared.", "r²SCAN puts the magnetic metals Cr, Fe and Co too low in energy beside many of their compounds, so one that has been made can seem unstable, most of all where that element is among its competing phases. In our tests, the formation energies of CoSb, Co₂P, Zr₂Co, HfCo₂, FeGe, FeSi and Cr₃Si lay about 0.1 to 0.2 eV per atom above measured ones, but those of Pt's alloys with Cr or Fe (CrPt₃, FePt, FePt₃ and Fe₃Pt) lay about as far below.", "r²SCAN can give a metal moments that are too large, or that the real one lacks, and can choose the wrong order."], "values": {"formation_energy_eV_per_atom": -0.113, "energy_above_hull_meV_per_atom": 11, "cohesive_energy_eV_per_atom": 4.55, "band_gap_eV": 0.0, "states_at_fermi_level_per_eV_per_atom": 0.49, "unenhanced_sommerfeld_coefficient_mJ_per_K2_per_mol_of_atoms": 1.16, "density_g_per_cm3": 8.11, "volume_Å3_per_atom": 13.61, "magnetic_order": "antiferromagnetic", "kind_of_order_is_decided_in_this_method": true, "net_moment_μB_per_formula_unit": 0.0, "dimensions_of_bonding": 3, "is_polar": false, "nearest_neighbours_Å": {"Fe–Ge": 2.49, "Nb–Ge": 2.7}, "neighbours": {"Nb": "8 Ge (2 at 2.70 and 6 at 2.90 Å) and 12 Fe at 3.22 Å", "Fe": "6 Ge (4 at 2.49 and 2 at 2.60 Å), 4 Fe at 2.51 Å and 2 Nb at 3.22 Å [distorted icosahedron]", "Ge1": "6 Fe at 2.49 Å, 3 Nb at 2.90 Å and 3 Ge at 2.90 Å", "Ge2": "6 Fe at 2.49 Å and 3 Ge at 2.90 Å", "Ge3": "6 Fe at 2.60 Å, 1 Nb at 2.70 Å and 1 Ge at 2.71 Å"}, "lowest_mixture_of_other_formulas": [{"formula": "Fe3Ge", "space_group": "Pm-3m", "share_of_atoms": 0.513, "formation_energy_eV_per_atom": -0.075, "structure_is_from": "the Materials Project"}, {"formula": "Ge", "share_of_atoms": 0.256}, {"formula": "NbFeGe", "space_group": "P4/nmm", "share_of_atoms": 0.231, "formation_energy_eV_per_atom": -0.368, "structure_is_from": "our own calculations"}], "energy_above_that_mixture_meV_per_atom": 11}, "measured": ["Measured: volume 13.40 Å³/atom (diffraction)."], "structure": {"cell": {"a": 5.017, "c": 8.115}, "sites": [["Nb", "1a", 0, 0, 0], ["Fe", "6i", 0.5, 0, 0.2497], ["Ge", "2c", "1/3", "2/3", 0], ["Ge", "2d", "1/3", "2/3", 0.5], ["Ge", "2e", 0, 0, 0.333]], "relaxed_in": "r²SCAN", "before_relaxation": {"source": "a calculated one from the Materials Project", "space_group": "P6/mmm", "cell": {"a": 5.015, "c": 8.146}, "sites": [["Nb", "1a", 0, 0, 0], ["Fe", "6i", 0.5, 0, 0.2491], ["Ge", "2c", "1/3", "2/3", 0], ["Ge", "2d", "1/3", "2/3", 0.5], ["Ge", "2e", 0, 0, 0.3374]]}}, "notes_on_the_results": {"notes": ["The relaxed crystal is itself among the listed phases, one from the Materials Project, and the Materials Project or the COD lists a sample in its space group."]}, "run_times": {"relaxation_and_ground_state": ["r²SCAN single point, 5 runs (13 atoms): from 12 s (320 k-points, light settings) to 25 s (320 k-points, spin-polarised, light settings) on 4 vCPUs (AMD EPYC), summing to 94 s.", "r²SCAN single point, 14 runs (spin-polarised): from 10 s (26 atoms, 192 k-points, light settings) to 60 s (26 atoms, 256 k-points, light settings) on 16 vCPUs (AMD EPYC), summing to 4.9 min.", "r²SCAN relaxation, 3 runs (spin-polarised): from 15 s (13 atoms, 320 k-points, 5 steps) to 79 s (26 atoms, 192 k-points, 8 steps) on 16 vCPUs (AMD EPYC), summing to 1.9 min.", "r²SCAN single point with band energies (13 atoms, 600 k-points, bands at 125 k-points, spin-polarised): 28 s on 16 vCPUs (AMD EPYC).", "Together these used 2.0 vCPU-hours."]}}